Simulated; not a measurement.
{"formula": "YCl3", "space_group": "P-31c", "property": "band gap", "method": {"name": "HSE06, without phonons or spin–orbit coupling, but for the values that name the coupling", "program": "dft"}, "notes": ["HSE06's band edges were sought on its k-mesh, at points where the ground state's bands lie at or near their edges, and where its own levels pointed to a narrower gap. So a place that symmetry doesn't fix is usually taken from those bands, and is only rough.", "Coordinates of k are in the reciprocal axes of the conventional cell."], "values": {"band_gap_eV": 6.04, "gap_type": "indirect", "valence_top_at": "Γ", "conduction_bottom_at": "M", "least_direct_gap_eV": 6.28, "least_direct_gap_at": "near k = (0.43, 0, 0)", "band_gap_with_spin_orbit_eV": 6.03}, "structure": {"cell": {"a": 6.829, "c": 11.842}, "sites": [["Y", "2a", 0, 0, 0.25], ["Y", "2c", "1/3", "2/3", 0.25], ["Cl", "12i", 0.0254, 0.3335, 0.1259]], "relaxed_in": "r²SCAN+rVV10", "starting_structure": "a calculated one from the Open Quantum Materials Database"}, "ground_state": {"method": "r²SCAN+rVV10", "program": "dft", "energy_above_hull_meV_per_atom": 29, "band_gap_eV": 5.15, "magnetic_order": "none"}, "notes_on_the_results": {"notes": ["The gap with spin–orbit coupling is HSE06's, less the 0.01 eV that the coupling takes from the gap in r²SCAN on this structure.", "The remaining notes are on the crystal's structure and ground state.", "The crystal lies 29 meV per atom above another structure of this formula, one from our own calculations in space group Cmcm."], "on_the_method": {"known_error": "In our tests on 19 halides to which it gave over 6 eV, HSE06 was 2 eV narrower than the measured gap on average."}}, "run_times": {"this_property": ["HSE06 single point with band energies (16 atoms, 12 k-points, bands at 5 k-points): 29 s on 16 vCPUs (Intel Xeon).", "r²SCAN single point, 2 runs (16 atoms): 11 s (32 k-points) and 19 s (96 k-points) on 4 vCPUs (Intel Xeon).", "r²SCAN single point with band energies, 3 runs (16 atoms, 32 k-points): from 20 s (bands at 15 k-points) to 25 s (bands at 12 k-points) on 4 vCPUs (Intel Xeon), summing to 68 s.", "r²SCAN+SOC single point with band energies (16 atoms, 32 k-points, with a search for the band edges over many further k-points): 12 s on 16 vCPUs (Intel Xeon).", "Together these used 17 vCPU-minutes.", "Of these, the runs added for a study of the band edges with spin–orbit coupling (methods run: r²SCAN, r²SCAN+SOC) used 9.7 vCPU-minutes.", "A calculation may also rest on runs that weren't added for it."]}}